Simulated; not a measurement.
{"title": "Diffusion of Cu through ScAl, by Al vacancies", "series": ["Cu in intermetallic compounds, on a host atom's site", "Guests in ScAl, on the Al site"], "method": "Plane-wave PAW DFT in our DFT code, in a neutral periodic cell of the ideal crystal, of fixed size, at 0 K, with no zero-point energy or spin–orbit coupling. The learned potential PET-OMat-S 1.0 proposed starting structures, and gives none of the values. r²SCAN relaxed them with quicker settings: a 2×2×2 k-mesh, a smearing of 0.2 eV, coarser grids, larger cores for a host's late metals, and plane waves that fade out around 390 eV. r²SCAN's energies are single points at those structures, on a 5×5×5 mesh (interpolated from a coarser one) with that cutoff at 450 eV and a search for lower electronic and magnetic states, and are extrapolated from a smearing of 0.1 eV to none. PBEsol, RPBE and optB86b-vdW gave single points on the coarse mesh, with spin only where r²SCAN has moments and with those structures stretched to each one's own lattice, and take r²SCAN's correction for the mesh.", "search": "The potential found 11 forms and tried 56 paths between them. r²SCAN then made 12 relaxations, screened the saddles that could matter by single points, and made 15 climbing-image elastic bands, from bent starts. No saddle's vibrations were calculated. The search allows one vacancy, within 6.1 Å of the guest, and at most one host atom on a wrong site, so it leaves out clusters of vacancies. This is diffusion through the perfect lattice, while in a real film grain boundaries are often much faster.", "definitions": "The migration barrier is the highest saddle of the lowest path found on which the guest can travel without end, over the defect's lowest form. The pair has to travel as a whole, so the vacancy must also get round the guest, or leave it and come back. A binding energy is positive where the two attract. The activation energies are the highest saddle over the lone guest on its site, with and without the cost of making the vacancy, and hold at low temperature while few guests are paired. But where a vacancy costs less than the binding energy, most guests on these sites are paired in equilibrium, so the one with equilibrium vacancies counts from the pair, and equals the migration barrier. Clusters aren't allowed for. A guest that prefers another sort of site has to pay that difference too. A removed host atom goes to a reservoir at either of two limits. Each is where the host meets that pure element (hexagonal close-packed Sc; face-centred cubic Al) or, if that comes first, where the other element's vacancies cost nothing. Each method has its own limits, which are named as in r²SCAN. These are outer bounds, which ignore antisites, the host's other compounds and any that the guest would form. A relaxation volume is by how much the defect would swell a free crystal, and directions are on the conventional cell's three axes.", "known_errors": "Against measurements, the main method's activation energies with equilibrium vacancies, taken at a pure element's chemical potential or midway between the two and not at these records' narrower limits, were 51% off on average (2.25 eV, and at worst 101% too high, for Mo in MoSi₂) for 10 cases in TiC, ZrC, NbC, NiAl, MoSi₂, TiSi₂, CoSi₂ and TiN, and 9 were too high. That misses our mark for the values. The other functionals erred alike. The cell's size and the search's limits explain a part. The rest, which wasn't tested, is probably that real samples are off stoichiometry, and diffuse by clusters of defects or along boundaries. So diffusion in a real film may be many decades faster. The barrier wasn't checked apart from the other terms. In tests, a final mesh 1.6 times as dense moved 9 barriers by 0.01 eV on average (0.4% of their size, and 0.03 eV at most), and 21 vacancies' formation energies by 0.03 eV on average (1.4% of their size, and 0.13 eV at most). Cells of twice the size moved 14 barriers by 0.09 eV on average (3.0% of their size, and 0.39 eV at most), and 12 vacancies' formation energies by 0.07 eV on average (2.3% of their size, and 0.29 eV at most). VASP in our DFT code's place moved 7 barriers by 0.01 eV on average (0.3% of their size, and 0.02 eV at most), and 4 vacancies' formation energies by 0.01 eV on average (0.3% of their size, and 0.02 eV at most). The search can miss a lower path or form. Of 53 routes that a test searched again, twice as hard and with other potentials, 4 ended with a saddle or a resting form over 0.1 eV lower, and 2 with one that much higher, by up to 23% of the barrier. Binding energies are less sure in proportion. The denser mesh moved 7 of them by 0.03 eV on average (9% of their size, and 0.06 eV at most), and the larger cells moved 10 by 0.04 eV (10%, and 0.14 eV at most).", "doubts": ["Some of these results are doubtful; see the notes after them."], "host": {"name": "ScAl", "structure": "CsCl type", "space_group": "Pm-3m (221)", "r²SCAN lattice constants, Å": [3.371, 3.371, 3.371], "r²SCAN bulk modulus, GPa": 81, "supercell": "108 sites, at least 14.3 Å from their images", "formation energy, eV per atom": {"r²SCAN": -0.49, "PBEsol": -0.47, "RPBE": -0.43, "optB86b-vdW": -0.48}, "r²SCAN mean Bader charges, e": {"Sc": 1.28, "Al": -1.28}, "r²SCAN chemical potentials, in eV from the pure elements'": {"Sc-rich": {"Sc": 0.0, "Al": -0.98}, "Al-rich": {"Sc": -0.98, "Al": 0.0}}}, "values": {"migration barrier, eV": {"r²SCAN": 2.64, "PBEsol": 2.62, "RPBE": 2.37, "optB86b-vdW": 2.51}, "vacancy's formation energy, eV": {"against pure Al": {"r²SCAN": 1.44, "PBEsol": 1.51, "RPBE": 1.24, "optB86b-vdW": 1.44}, "Sc-rich": {"r²SCAN": 0.45, "PBEsol": 0.58, "RPBE": 0.38, "optB86b-vdW": 0.49}, "Al-rich": {"r²SCAN": 1.44, "PBEsol": 1.51, "RPBE": 1.24, "optB86b-vdW": 1.44}}, "activation energy with equilibrium vacancies, eV": {"Sc-rich": {"r²SCAN": 3.15, "PBEsol": 3.22, "RPBE": 2.81, "optB86b-vdW": 3.06}, "Al-rich": {"r²SCAN": 4.14, "PBEsol": 4.15, "RPBE": 3.67, "optB86b-vdW": 4.01}}, "binding energy of the lowest pair, eV": {"r²SCAN": -0.05, "PBEsol": -0.02, "RPBE": -0.06, "optB86b-vdW": -0.05}, "activation energy at a fixed concentration of vacancies, eV": {"r²SCAN": 2.7, "PBEsol": 2.64, "RPBE": 2.43, "optB86b-vdW": 2.56}, "r²SCAN binding energy of a pair 5.84 Å apart, eV": -0.07, "the path's highest hop that moves the guest": {"in which": "an atom of Al moves 3.16 Å and the guest moves 1.94 Å", "its top over the lowest pair, eV": {"r²SCAN": 2.64, "PBEsol": 2.62, "RPBE": 2.37, "optB86b-vdW": 2.51}}, "directions": "That barrier is for travel in all three dimensions.", "agreement": "r²SCAN, PBEsol, RPBE and optB86b-vdW put the migration barrier from 2.37 to 2.64 eV, a spread of 10% of r²SCAN's value."}, "rates": {"about": "Each is log₁₀ of a rate in s⁻¹, as ν exp(−E/kT) with that functional's energy. ν is 4.2 THz, the frequency in a sine-shaped well of the limiting hop's r²SCAN height, length and mass. That leaves out the entropy and the number of equivalent hops, which can add two or more decades, and an error of 0.1 eV is 0.75 decades at 400 °C.", "one pair's passages over the highest saddle": {"100 °C": {"r²SCAN": -23.1, "PBEsol": -22.8, "RPBE": -19.4, "optB86b-vdW": -21.3}, "400 °C": {"r²SCAN": -7.2, "PBEsol": -7.0, "RPBE": -5.1, "optB86b-vdW": -6.2}, "800 °C": {"r²SCAN": 0.2, "PBEsol": 0.3, "RPBE": 1.5, "optB86b-vdW": 0.8}}}, "the lowest form, in r²SCAN": {"form": "The guest is on a site of Al, 0.12 Å from its centre. Empty site: Al (3.5 Å from the guest).", "guest's nearest atoms' distances, Å": {"Sc": [2.79, 2.79, 2.8, 2.81, 2.9, 2.9, 2.92, 2.92], "Al": [3.2, 3.37, 3.38, 3.4, 3.42]}, "guest's Bader charge, e": -1.57, "guest's Bader volume, Å³": 24.8, "guest's moment, μB": 0.0, "relaxation volume, Å³": -7.2, "atoms around the guest (x y z from it, Å)": "Sc 1.66 1.51 -1.65; Sc -1.67 1.51 -1.64; Sc 1.65 1.51 1.68; Sc -1.67 1.51 1.68; Sc 1.60 -1.82 -1.59; Sc -1.62 -1.82 -1.59; Sc 1.60 -1.81 1.63; Sc -1.62 -1.81 1.63; Al -0.01 3.20 0.02; Al -0.01 -0.14 -3.36; Al 3.38 -0.14 0.02; Al -3.40 -0.14 0.02; Al -0.01 -0.14 3.41"}, "the highest saddle, in r²SCAN": {"on a hop in which": "an atom of Al moves 3.16 Å and the guest moves 1.94 Å", "guest's nearest atoms' distances, Å": {"Al": [2.38, 2.4, 2.42, 2.69, 2.78, 2.85], "Sc": [2.82, 2.83, 2.92]}, "guest's Bader charge, e": -2.04, "guest's Bader volume, Å³": 22.6, "guest's moment, μB": 0.0, "relaxation volume, Å³": 7.6, "atoms around the guest (x y z from it, Å)": "Al 1.68 1.69 -0.02; Al -1.14 -1.15 1.77; Al -0.98 -1.13 -1.90; Al -0.92 2.17 1.30; Al 2.25 -0.94 1.34; Sc -2.77 0.51 -0.09; Sc 0.55 -2.78 -0.02; Al -0.97 2.27 -1.42; Sc 2.23 -1.03 -1.57; Sc 0.71 0.68 3.09; Sc 0.74 0.87 -3.08"}, "path": {"about": "Energies here are r²SCAN's with the quicker settings, over form A, which is the lowest with the final ones. These hops can be repeated without end, and each round advances the guest by 1.95 Å along [1 1 1] on average.", "forms": {"A": {"energy, eV": 0.0, "form": "The guest is on a site of Al, 0.12 Å from its centre. Empty site: Al (3.5 Å from the guest)."}, "B": {"energy, eV": 1.6, "form": "The guest is on a site of Sc, 0.33 Å from its centre. Empty or shared site: Al (2.6 Å from the guest). An atom of Sc (2.8 Å from the guest) stands on a site of Al."}, "C": {"energy, eV": 0.71, "form": "The guest lies off the sites, 0.88 Å from the nearest. Empty or shared sites: Al (0.9 Å from the guest), Sc (2.0 Å from the guest). An atom of Sc (3.7 Å from the guest) stands on a site of Al."}}, "hops": [{"from": "A", "to": "B", "in which": "an atom of Sc moves 2.79 Å and the guest moves 2.68 Å", "top, eV": 1.66}, {"from": "B", "to": "C", "in which": "an atom of Al moves 3.16 Å and the guest moves 1.94 Å", "top, eV": 2.59}, {"from": "C", "to": "B", "in which": "an atom of Al moves 3.16 Å and the guest moves 1.94 Å", "top, eV": 2.59}, {"from": "B", "to": "A", "in which": "an atom of Sc moves 2.79 Å and the guest moves 2.68 Å", "top, eV": 1.66}, {"from": "A", "to": "A", "in which": "the guest moves 3.6 Å", "top, eV": 2.3}]}, "notes_on_the_results": {"doubts": ["With the highest saddle the whole cell distorts (its far half by 0.12 Å), so that energy may depend much on the cell's size."]}, "run_times": ["r²SCAN relaxation of the perfect supercell, in our DFT code (108 atoms): 83 s on 16 vCPUs (AMD EPYC).", "r²SCAN single points at the full cutoff, on the fine mesh with a search for lower electronic states, and on the coarse mesh, in our DFT code, 9 runs (107 to 108 atoms): 31 to 75 s each on one H100.", "single points in PBEsol, RPBE, optB86b-vdW, in our DFT code, 4 runs (107 to 108 atoms): 9 to 64 s each on one H100.", "relaxations of a reference crystal or molecule in each functional, in our DFT code, 8 runs (1 to 2 atoms): 5 to 20 s each on 8 vCPUs (AMD EPYC).", "a search for forms and paths with the learned potential PET-OMat-S 1.0, which only proposes structures (107 atoms): 631 s on 8 vCPUs (AMD EPYC).", "a stretch of the search for the lowest path, which is many r²SCAN relaxations and elastic bands, in our DFT code (107 atoms): 285 s on one H100.", "a search for single sites' forms with the learned potential PET-OMat-S 1.0, which only proposes structures, 2 runs (107 to 108 atoms): 45 to 127 s each on 4 vCPUs (Intel Xeon).", "r²SCAN relaxations of one site, in our DFT code, 2 runs (107 to 108 atoms): 63 to 117 s each on 8 vCPUs (AMD EPYC)."]}